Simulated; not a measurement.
{"formula": "C12H32N2O9", "space_group": "C2", "property": "refractive index and optical absorption", "method": {"name": "r²SCAN+rVV10 by independent particles, moved to HSE06's gap, without excitons, local fields, phonons or spin–orbit coupling", "program": "dft", "known_error": "In our tests on three crystals of molecules or rare-gas atoms the refractive index was 6 to 9% too high, partly because their relaxed cells are denser than the measured ones."}, "notes": ["The onsets rest on HSE06's gap, which is too narrow in such crystals, and leave out excitons, which lower a real edge and so take back much of that error, or reverse it. In our two tests, that gap lay 0.3 and 0.4 eV above the measured edge of absorption.", "Coordinates of k are in the reciprocal axes of the conventional cell.", "The remaining notes are on the crystal's structure and ground state.", "In a crystal of molecules, the gap in r²SCAN+rVV10 was typically 35 to 45% narrower than by G₀W₀ in our tests."], "structure": {"cell": {"a": 10.014, "b": 7.235, "c": 11.828, "beta": 92.53}, "sites": [["C", "4c", 0.0771, 0, 0.3308], ["C", "4c", 0.1068, 0.5224, 0.8462], ["C", "4c", 0.1836, 0.4337, 0.497], ["C", "4c", 0.186, 0.3873, 0.6227], ["C", "4c", 0.2248, 0.018, 0.3056], ["C", "4c", 0.2459, 0.9981, 0.1783], ["H", "4c", 0.0152, 0.0888, 0.2751], ["H", "4c", 0.0389, 0.1365, 0.9469], ["H", "4c", 0.0421, 0.8576, 0.3202], ["H", "4c", 0.0602, 0.0406, 0.4178], ["H", "4c", 0.0837, 0.3945, 0.6514], ["H", "4c", 0.1001, 0.7871, 0.1438], ["H", "4c", 0.109, 0.4158, 0.0992], ["H", "4c", 0.1179, 0.3404, 0.4482], ["H", "4c", 0.1466, 0.5743, 0.4824], ["H", "4c", 0.159, 0.8558, 0.8197], ["H", "4c", 0.1881, 0.1038, 0.1323], ["H", "4c", 0.2116, 0.8216, 0.0455], ["H", "4c", 0.2175, 0.9245, 0.5381], ["H", "4c", 0.2189, 0.2441, 0.6364], ["H", "4c", 0.2437, 0.66, 0.6749], ["H", "4c", 0.2561, 0.7091, 0.1636], ["O", "2a", 0, 0.052, 0], ["O", "4c", 0.0409, 0.3805, 0.8692], ["O", "4c", 0.0608, 0.684, 0.8375], ["O", "4c", 0.2035, 0.4366, 0.0758], ["O", "4c", 0.2252, 0.9596, 0.8155], ["N", "4c", 0.1996, 0.8178, 0.1315]], "relaxed_in": "r²SCAN+rVV10", "starting_structure": "a measured one from the Crystallography Open Database"}, "values": {"refractive_index_at_long_wavelengths": 1.55, "electronic_permittivity": 2.39, "refractive_index_at_589_nm": 1.56, "refractive_index_at_589_nm_by_polarisation": {"along c": 1.54, "along a": 1.55, "along b": 1.58}, "birefringence_at_long_wavelengths": 0.038, "birefringence_at_589_nm": 0.041, "abbe_number": 74, "onset_of_direct_absorption_at_1_per_μm_eV": 6.96, "onset_above_band_gap_eV": 0.18, "onset_of_direct_absorption_at_10_per_μm_eV": 7.93, "direct_absorption_at_589_nm_per_μm": 0, "efficiency_of_an_ideal_solar_cell_0.5_μm_thick_by_direct_absorption_percent": 0.0}, "ground_state": {"method": "r²SCAN+rVV10", "program": "dft", "energy_above_hull_meV_per_atom": 180, "magnetic_order": "none"}, "notes_on_the_results": {"notes": ["Every transition is moved up by 1.53 eV, which makes the least direct gap 6.94 eV, as in HSE06. The band gap in HSE06 is 6.78 eV, and without phonons nothing is absorbed between the two.", "The transition across r²SCAN+rVV10's least direct gap, at a point near k = (0, 0.33, 0.5), is weak: its Kane energy 2|p|²/m is 0.01 eV, as a mean over polarisations. The first transition at that point whose mean Kane energy is 1 eV or more lies 1.99 eV higher.", "Some polarisation reaches 1 per μm at 6.95 eV, and at 7.23 eV all of them do, a spread of 0.28 eV. The first polarisation lies at 20° from c and the last at 32° from a, 36° apart.", "Up to 14 eV, the mean ε₂, smoothed by 0.1 eV, has peaks of 1.3 at 8.4 eV and 0.81 at 9.4 eV.", "The remaining notes are on the crystal's structure and ground state.", "Its volume ends 6% smaller than in the measured structure from which it began. The calculation leaves out thermal and zero-point expansion."]}, "run_times": {"this_property": ["HSE06 single point with band energies (55 atoms, 16 k-points, bands at 4 k-points): 28 s on 16 vCPUs (AMD EPYC).", "r²SCAN+rVV10 single point with independent-particle optics (55 atoms, 48 k-points, 188 bands, k·p interpolation between the k-points): 34 s on 16 vCPUs (AMD EPYC).", "r²SCAN+rVV10 single point with independent-particle optics (55 atoms, 48 k-points, 1 k-point for the optics, 82 empty bands): 30 s on 16 vCPUs (AMD EPYC).", "Together these used 25 vCPU-minutes."]}}